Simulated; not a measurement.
{"formula": "CsKPo", "space_group": "P4/nmm", "property": "refractive index and optical absorption", "method": {"name": "r²SCAN with spin–orbit coupling, by independent particles, with the shift that would give HSE06's gap without the coupling, and without excitons, local fields or phonons", "program": "dft", "known_error": "In our tests it missed 15 measured gaps of compounds of Tl, Pb or Bi by 0.4 eV on average, mostly too low, and eight refractive indices were 4% too high."}, "notes": ["Each transition is smeared by 0.1 eV, which limits how well an onset is placed.", "The remaining notes are on the crystal's structure and ground state.", "Nearly all the compounds of Po from which the hull is built are copies of like elements' compounds, so a missing competing phase is likelier than usual.", "Without spin–orbit coupling, the gap in r²SCAN+rVV10 of a compound of Pb, Bi or Po can be far wider than the real one, as it is in PbTe and Bi₂Te₃.", "With spin–orbit coupling a gap in r²SCAN+rVV10 is usually too narrow, so it needn't be nearer the real one than the gap without."], "caution": "Some of these results are doubtful; see the notes after them.", "structure": {"origin_choice": 2, "cell": {"a": 5.623, "c": 9.317}, "sites": [["Cs", "2c", 0.25, 0.25, 0.3553], ["K", "2a", 0.75, 0.25, 0], ["Po", "2c", 0.25, 0.25, 0.7693]], "relaxed_in": "r²SCAN+rVV10", "starting_structure": "a guess, made by putting other elements into another crystal's structure, with its cell estimated from like compounds, by learned potentials and a fit to DFT's volumes"}, "values": {"refractive_index_at_long_wavelengths": 2.12, "electronic_permittivity": 4.51, "refractive_index_at_589_nm": 2.43, "refractive_index_at_589_nm_by_polarisation": {"across c": 2.38, "along c": 2.52}, "birefringence_at_long_wavelengths": 0.051, "birefringence_at_589_nm": 0.135, "abbe_number": null, "onset_of_direct_absorption_at_1_per_μm_eV": 1.84, "onset_above_band_gap_eV": 0.22, "onset_of_direct_absorption_at_10_per_μm_eV": 2.87, "direct_absorption_at_589_nm_per_μm": 3.5, "efficiency_of_an_ideal_solar_cell_0.5_μm_thick_by_direct_absorption_percent": 23.2}, "ground_state": {"method": "r²SCAN+rVV10", "program": "dft", "energy_above_hull_meV_per_atom": 22, "magnetic_order": "none"}, "notes_on_the_results": {"notes": ["Every transition is moved up by 0.21 eV, which without the coupling would make the least direct gap 2.20 eV, as in HSE06. The coupling narrows r²SCAN's least direct gap by 0.59 eV, to 1.41 eV, which the shift makes 1.61 eV. It narrows r²SCAN's band gap by 0.59 eV, and the same change turns the 2.20 eV in HSE06 into 1.61 eV.", "Some polarisation reaches 1 per μm at 1.80 eV, and at 1.91 eV all of them do, a spread of 0.11 eV. By axis, it is first reached at 1.80 eV across c and 1.91 eV along c.", "Up to 9 eV, the mean ε₂, smoothed by 0.1 eV, has peaks of 7.0 at 3.9 eV, 4.0 at 5.6 eV and 2.7 at 6.6 eV.", "Light of 589 nm lies above the direct gap, so the index there is the real part of a complex one, which we haven't tested and which can change fast with the wavelength. The mean index rises by 0.0595 from 656 to 486 nm, for an Abbe number of 24.1, which doesn't count, since the crystal absorbs at or near those wavelengths.", "Sunlight (AM1.5G) offers 25.0 mA/cm² above the band gap of 1.61 eV, of which a film 500 nm thick on a mirror, with no reflection at its front, absorbs 19.3. With only the radiative loss of a perfect absorber with that gap, a film's efficiency would be 23.2%.", "Without the coupling, by the same functional and shift, absorption would reach 1 per μm at 2.36 eV, which is 0.16 eV above its band gap of 2.20 eV; the spread between polarisations would be 0.17 eV; the index at 589 nm would be 2.28; a film's efficiency would be 14.5%.", "The remaining notes are on the crystal's structure and ground state.", "The crystal lies 22 meV per atom above another structure of this formula, one built by analogy with a form of CsKTe, in space group Pnma."]}, "run_times": {"this_property": ["r²SCAN single point, 2 runs (6 atoms): 6 s (36 k-points) and 19 s (128 k-points) on 4 vCPUs (Intel Xeon).", "r²SCAN single point with band energies, 2 runs (6 atoms, 36 k-points): 8 s (bands at 3 k-points) and 22 s (bands at 43 k-points) on 4 vCPUs (Intel Xeon).", "HSE06 single point (6 atoms, 32 k-points): 13 s on 16 vCPUs (Intel Xeon).", "r²SCAN+SOC single point with band energies (6 atoms, 36 k-points, with a search for the band edges over many further k-points): 59 s on 16 vCPUs (Intel Xeon).", "r²SCAN+SOC single point with independent-particle optics (6 atoms, 72 k-points, 4,608-point k-mesh for the optics, 98 empty bands): 39 min on 16 vCPUs (Intel Xeon).", "r²SCAN single point with independent-particle optics (6 atoms, 72 k-points, 4,608-point k-mesh for the optics, 49 empty bands): 2.6 min on 16 vCPUs (Intel Xeon).", "r²SCAN single point with independent-particle optics (6 atoms, 75 k-points, 49 empty bands, k·p interpolation between the k-points): 2.2 min on 4 vCPUs (Intel Xeon).", "Together these used 12 vCPU-hours."]}}